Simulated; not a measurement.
{"formula": "Ag2SnSeS2", "space_group": "Cmc2_1", "property": "point defect", "of": {"defect": "Ag on Sn's site"}, "method": {"name": "HSE06 supercell at one k-point, with the atoms held where r²SCAN+rVV10 left them after a search in PBEsol, and corrected for its size", "program": "VASP 6.6.1, with our DFT code for the band gap and the permittivities, and pydefect 0.10.1 for the correction"}, "notes": ["Each charge's spin was chosen at a k-point that splits degenerate levels, and in PBEsol unless another came close there, so a higher one may be the true one. Only the nearest neighbours are listed, so longer bonds may be left out.", "The remaining notes are on the crystal's structure and ground state.", "r²SCAN+rVV10 puts Cu's and Ag's filled d levels too high, so such a compound's gap is typically 0.6 to 1.1 eV too narrow, and can close."], "caution": "Some of these results are doubtful; see the notes after them.", "structure": {"cell": {"a": 12.276, "b": 7.176, "c": 6.844}, "sites": [["Ag", "8b", 0.174, 0.1447, 0], ["Sn", "4a", 0, 0.3287, 0.4623], ["Se", "4a", 0, 0.3275, 0.8449], ["S", "8b", 0.164, 0.1797, 0.3644]], "relaxed_in": "r²SCAN+rVV10", "starting_structure": "a calculated one from the Alexandria database"}, "values": {"host_band_gap_eV": 1.04, "stable_charges": null, "transition_levels": [{"charges": "+1/0", "above_valence_band_eV": 0.09, "below_conduction_band_eV": 0.95}, {"charges": "0/-2", "above_valence_band_eV": null, "below_conduction_band_eV": null}]}, "ground_state": {"method": "r²SCAN+rVV10", "program": "our DFT code", "energy_above_hull_meV_per_atom": 40, "magnetic_order": "none"}, "repeats": [{"of": "the study of a defect in HSE06", "report": ["Where the record gives no value, any figure that this repeat has for it isn't a value either.", "Our DFT code repeated one HSE06 run for each charge that counts, on the structure that was picked from VASP's runs, with its own PAW files. Counting from the valence-band top, it has (+1/0) at 0.08 eV (0.09 eV); (0/−2) at 0.91 eV (0.94 eV). VASP's values are in brackets. The gap, the step from the supercell's k-point to the true valence-band top and the permittivity weren't repeated. Our DFT code's orbitals weren't examined, so VASP's runs decide which states count."], "run_times": {"this_calculation": ["Our DFT code, HSE06 single point, 5 runs (48 atoms, 1 k-point): from 83 s to 3.5 min (spin-polarised, charged cell) on 16 vCPUs (Intel Xeon), summing to 12 min.", "pydefect, finite-size charge corrections, 3 runs: 2 s each on 4 vCPUs (AMD EPYC), summing to 6 s.", "Our DFT code, r²SCAN+rVV10 single point with band energies (12 atoms, 64 k-points, bands at 26 k-points): 50 s on 4 vCPUs (Intel Xeon).", "Together these used 3.3 vCPU-hours."]}}], "notes_on_the_results": {"notes": ["Charges from +1 to −3 were calculated, in a supercell of 48 atoms whose images lie 9.9 Å apart. There, at one mean-value k-point, away from Γ, VASP relaxed 18 defect structures with PBEsol, and then, with r²SCAN+rVV10, the best at each charge that the defect held. A relaxation stops, often at its first step in the second functional, once it is predicted to gain under 4 meV more in the first or 8 meV in the second, and that gain is counted. One that runs out of steps may have up to 50 meV left. The size correction (after Kumagai and Oba) uses a static permittivity of 9.7 to 12.4 by axis, from our DFT code's perturbation theory with r²SCAN. That functional gives this crystal a direct gap of only 0.46 eV, so the permittivity is a rough one, from a coarse k-mesh that avoids the points of high symmetry.", "VASP then ran HSE06 on four of the defect's structures and on the perfect cell, with the atoms held. Those are the states that were stable in r²SCAN or might become so, with any other spin that lay lowest in PBEsol but that neither of the two could hold, and the hybrid hasn't tested any other charge. The valence-band top is the perfect cell's highest level, moved by r²SCAN's step from its k-point to the true top, and the gap of 1.0 eV is HSE06's by our DFT code. These values leave out spin–orbit coupling, which hardly changes the ground state's gap.", "At a charge of −1 it was run only without spin, between two states that have spin. So a lower state there may have been missed, and the level that skips it isn't settled.", "As the Fermi level rises through the gap, the defect's charge seems to go from +1 to 0, then −2. (+1/0) lies 0.09 eV above the valence-band top and 0.95 eV below the conduction-band bottom. (0/−2) isn't settled, and came out 0.94 eV above the valence-band top and 0.11 eV below the conduction-band bottom. It takes more than one electron at once (negative U), and there the charge −1 lies 0.14 eV higher.", "Counting from the valence-band top, the study from r²SCAN+rVV10's energies, in the same gap, has (+1/−1) at 0.39 eV; (−1/−2) at 1.03 eV.", "At a charge of −2, with one unpaired electron and 66% of the atoms' spin on one Ag, two S and one Se, it has 2 S at 2.36 Å and 2 Se at 2.72 to 2.88 Å, where Sn had 2 S at 2.38 Å and 2 Se at 2.61 Å, and lies 0.7 Å off the site. At a charge of 0, with one unpaired electron and 53% of the atoms' spin on two S, it has 2 Se at 2.50 to 2.56 Å and 2 S at 2.62 Å, where Sn had 2 S at 2.38 Å and 2 Se at 2.61 Å, and lies 0.7 Å off the site, and 2 S atoms have moved 1.1 Å off their sites, and two S have formed a bond of 2.08 Å. At a charge of +1, it has 2 Se at 2.49 to 2.57 Å and 2 S at 2.60 Å, where Sn had 2 S at 2.38 Å and 2 Se at 2.61 Å, and lies 0.6 Å off the site, and 2 S atoms have moved 1.1 to 1.2 Å off their sites, and two S have formed a bond of 2.06 Å.", "At a charge of −1 at least one starting structure didn't settle, or rearranged the whole cell, and is left out. Where Ag has a partly filled d or f shell, its levels are less sure, since its structures and spins come from semilocal functionals, and a hybrid too can misplace such a shell. That near the conduction-band bottom, and at so high a charge, (0/−2) may not lie in the gap at all, given the error of the correction for the cell's size. Not every starting structure settled in the search for a distortion that traps a hole at a charge of −1, so a lower state at a charge of 0 may have been missed.", "The closed shell at a charge of −3 didn't come out stable, but may be, since in r²SCAN the size correction and the valence-band top's move to HSE06's come to over two thirds of its level's height.", "The level (+1/0) lies so near the valence-band top that the charge +1 may not be stable."], "on_the_method": {"known_error": "This sort of defect wasn't checked systematically, but donors' levels deeper than 0.1 eV were 0.3 eV from measured ones on average, and anion vacancies' 0.5 eV."}}, "run_times": {"this_property": ["Our DFT code, r²SCAN single point, 2 runs (12 atoms): 15 s (36 k-points) and 34 s (128 k-points) on 4 vCPUs (AMD EPYC).", "Our DFT code, r²SCAN single point with band energies (12 atoms, 96 k-points, bands at 92 k-points): 16 s on 16 vCPUs (AMD EPYC).", "Our DFT code, r²SCAN single point with band energies (12 atoms, 96 k-points, bands at 4 k-points): 20 s on 4 vCPUs (AMD EPYC).", "Our DFT code, HSE06 single point with band energies (12 atoms, 64 k-points, bands at 1 k-point): 2.4 min on 16 vCPUs (Intel Xeon).", "Our DFT code, r²SCAN single point with band energies (12 atoms, 64 k-points, bands at 4 k-points): 34 s on 4 vCPUs (Intel Xeon).", "Our DFT code, r²SCAN DFPT permittivity and Born charges with their ground state (12 atoms, 36 k-points): 4.0 min on 16 vCPUs (Intel Xeon).", "Our DFT code, r²SCAN DFPT Γ-point phonons with their ground state (12 atoms, 36 k-points): 17 min on 16 vCPUs (Intel Xeon).", "pydefect, finite-size charge corrections, 21 runs: 2 to 3 s each on 4 vCPUs, summing to 58 s.", "Its runs, timed or not, include those on the perfect crystal, and the semilocal search for the defect's structures."]}}